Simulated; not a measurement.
{"formula": "Na4AlCr3O8", "space_group": "R-3m", "property": "orbital make-up of the electronic states", "method": {"name": "r²SCAN+U (U = 1 eV on Cr), with Löwdin's projections of the states", "program": "our DFT code", "known_error": "In our tests on eleven compounds of Cr to Ni, VASP's U, which acts on other orbitals than our DFT code's, gave the d states 1 to 9 points more of the valence edge, in one made the lowest empty state another band's, and moved the d states' centre up by up to 0.4 eV and the anion's p down by up to 0.6 in the five where those were compared, while another choice of orbitals often changes a share by 10 to 60% of itself."}, "notes": ["Our DFT code projects the states on free atoms' orbitals, made orthogonal by Löwdin's method, and our own script averages over energy, so counts and shares are approximate.", "A shell's centre is the mean energy of the middle 80% of its filled states, over all its element's atoms, and its marks are the means around their 10% and 90% points. Its count includes its share of the bonds, so a formally empty shell has one too.", "What a shell has below the lowest energy that is counted, as in the 2s bands of N, O and F, is left out, so its count can be short.", "Energies are from the valence-band top, and states are counted down to −12 eV. A shell may have gaps between its marks, so its centre is a mean and needn't be a level. Weight in a distant band can pull a mark far out, and the centre too.", "The U lowers the filled states of the shell that it acts on and raises the empty ones, so these figures depend on its size.", "The shares of the highest filled and the lowest empty state are means over any states that are degenerate with them. Those within 0.3 eV can differ, since a flatter band nearby can outweigh that state.", "The rest of the states lies in shells that aren't named, such as most elements' outer s, or in no orbital, as between the atoms. Most metals' empty p shells aren't projected on, so their neighbours' counts and shares take in part of that weight.", "The remaining notes are on the crystal's structure and ground state.", "In our tests on oxides, the gap in r²SCAN with a U missed measured ones by 0.5 eV on average, and was about as often too wide as too narrow.", "r²SCAN+U can choose the wrong magnetic order, or give one to a crystal that really has none."], "caution": "The crystal's structure or ground state is in some doubt; see the notes after the results.", "values": {"filled_shells": {"Al 3p": {"electrons_per_atom": 0.6, "centre_eV": -4.57, "lower_mark_eV": -5.3, "upper_mark_eV": -2.1}, "Cr 3d": {"electrons_per_atom": 4.1, "centre_eV": -2.08, "lower_mark_eV": -5.1, "upper_mark_eV": -0.2}, "O 2p": {"electrons_per_atom": 5.1, "centre_eV": -3.26, "lower_mark_eV": -5.2, "upper_mark_eV": -1.4}}, "shares_within_0.3_eV_of_the_valence_band_top_percent": {"Cr 3d": 65, "O 2p": 31, "the rest": 4}, "shares_within_0.3_eV_of_the_conduction_band_bottom_percent": {"Cr 3d": 74, "O 2p": 16, "Al 3p": 1, "the rest": 10}, "shares_of_the_highest_filled_state_percent": {"Cr 3d": 61, "O 2p": 36, "the rest": 3}, "shares_of_the_lowest_empty_state_percent": {"Cr 3d": 71, "O 2p": 12, "Al 3p": 1, "the rest": 15}}, "structure": {"cell": {"a": 5.905, "c": 15.869}, "sites": [["Na", "3a", 0, 0, 0], ["Na", "9e", 0.5, 0, 0], ["Al", "3b", 0, 0, 0.5], ["Cr", "9d", 0.5, 0, 0.5], ["O", "6c", 0, 0, 0.2333], ["O", "18h", 0.1615, 0.8385, 0.565]], "relaxed_in": "r²SCAN+U (U = 1 eV on Cr)", "starting_structure": "a calculated one from the Alexandria database"}, "ground_state": {"method": "r²SCAN+U", "program": "our DFT code", "energy_above_hull_meV_per_atom": 10, "magnetic_order": "antiferromagnetic", "kind_of_order_is_decided_in_this_method": false}, "notes_on_the_results": {"notes": ["The remaining notes are on the crystal's structure and ground state.", "The magnetic order is undecided, since the lowest states are too close to rank with confidence.", "In its magnetic order, a distortion shifts atoms by up to 0.01 Å, which is averaged out in the structure that is given."]}, "run_times": {"this_property": ["Our DFT code, r²SCAN+U single point with density of states (32 atoms, 60 k-points, 630-point k-mesh for the density of states, spin-polarised): 9.4 min on 16 vCPUs (Intel Xeon)."]}}